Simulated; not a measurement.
{"reaction": "[Fe(H₂O)₆]³⁺ + CH₄N₂O ⇌ [Fe(CH₄N₂O)(H₂O)₅]³⁺ + H₂O", "what": "Binding of CH₄N₂O, to give Fe(III) with 1 × urea, at a net charge of +3", "ligand": {"name": "urea", "as_a_neutral_molecule": "CH₄N₂O", "SMILES_without_its_movable_protons,_and_with_its_donors_numbered": "[NH2:2]C([NH2:3])=[O:1]"}, "about": "An equilibrium in water at 25 °C and infinite dilution, of the sort that decides what wet etches, cleans and polishes dissolve and keep in solution. A complex here has one central atom, and is given in its lowest form found, with whatever number of bound waters that has. Ions and ligands are crossed to fill series, so many of these species would really precipitate, polymerise or react further, or form too slowly to be seen, and none of that is considered.", "series": ["Binding of CH₄N₂O, to give M(III) with 1 × urea, at a net charge of +3", "Binding of L, with a charge of 0, to give Fe(III) with 1 × L, at a net charge of +3", "Binding of CH₄N₂O, to give Fe(III) with n × urea, at a net charge of +3"], "method": {"solvent": "There are two models of the water, both inside a continuum. The fuller one gives each solute 12 explicit outer waters, beyond any that are bound to its centre. The other has no outer waters. The continuum has no hydrogen bonds, and hydrates small or highly charged ions too weakly, so without outer waters a reaction that neutralises charge is often too favourable by many powers of ten.", "structures": "The learned potential OrbMol-v2, with a cheap continuum and corrections from DFT, searched the number of bound waters, the donors, the protons' places, the shape and the conformation. The lowest forms were then relaxed in B3LYP-D4 by PySCF, in C-PCM water with SMD's radii, with def2-SVP on H to F, def2-TZVP on heavier atoms (less the main groups' f functions), and diffuse functions on N, chalcogens and halogens. They were ranked by their free energy in ωB97M-V, the main method, less 8 kJ/mol for each bound water, which is our estimate of its gain from outer waters. The lowest was given outer waters, as were any close second and any likely form with one or two more bound waters, which may last only among outer ones. The lowest of those was then taken, by that method and the potential's vibrations, or by DFT's own where those were in doubt. It's used in every method. The model with no outer waters uses the form from which that cluster was begun, which needn't be its own lowest. Except under its clusters, a species is described below as it is with no outer waters.", "outer_waters": "The learned potential searched about 250 arrangements of the outer waters on that form, and B3LYP-D4 relaxed the whole of the likeliest cluster in which the solute keeps its protons and ligands. Its vibrations are from one-sided differences of DFT's forces, less the potential's estimate of their anharmonic error. A solute X has the chemical potential of X(H₂O)₁₂, less that of (H₂O)₁₂ at a twelfth of the liquid's concentration. One minimum so stands for the liquid's many arrangements. Bound waters may come off as it relaxes, which leaves more than 12 outer ones, and those further ones are subtracted at water's own chemical potential. The solute's conformation isn't searched again among the waters, so it may keep an inner hydrogen bond that they would really open. A free ligand, or an ion with only water's ligands, usually has the mean of two or three independent searches. Any CCSD(T) value with outer waters is ωB97M-V's, plus what CCSD(T) changes in the reaction without them, in which each proton is for this counted as H₃O⁺ less H₂O. There is none if a species has another form among the waters.", "free_energies": "All methods share the terms for nuclear motion: a rigid rotor with B3LYP-D4's unscaled harmonic vibrations, from differences of its forces, with Grimme's free-rotor entropy for modes under about 100 cm⁻¹. Small imaginary wavenumbers, which waters' nearly free turns often give, count as real. The terms include the spin's multiplicity and the symmetry number, which for a complex and its clusters is that of its donors on the nearest ideal polyhedron, halved if it's chiral and its ligand isn't. A linear complex has the whole molecule's, if that is larger. Other forms, conformers and orbital degeneracy aren't counted. Solutes are at 1 mol/L, and water is the pure liquid.", "stand_ins": "So it searched again, with a closed-shell element standing in for the centre, for the forms of [Fe(CH₄N₂O)(H₂O)₅]³⁺. DFT relaxed both results with the real element, and the second was taken if it was clearly lower or a new form.", "energies": "Final energies are single points by PySCF, in the def2-TZVPD basis with density fitting, in SMD's continuum of water at 25 °C, with SMD18's radii for Br and I and at least 2 Å for each metal. Elements past Kr have def2's scalar-relativistic core potentials, and there is no other relativity, no spin–orbit coupling and no counterpoise correction. The second continuum is C-PCM, with 1.2 times the van der Waals radii (1.32 Å for H, and at least 2.4 Å for metals) and no surface tensions. The values in a vacuum are on the same structures. There most ions with two or more negative charges don't bind their last electrons, which only the basis holds in. Open shells are unrestricted. Several fillings of the centre's open shell were tried where its levels lie close.", "water": "With outer waters, a water molecule's chemical potential is the step from (H₂O)₁₂ to (H₂O)₁₃, by the means of about 16 searches of each. Without them, it's that of one molecule in the continuum, at 55.34 mol/L.", "properties": "Charges, spins and Wiberg's bond orders are of ωB97M-V's orbitals in SMD, in intrinsic atomic orbitals that are built on the free atoms' Hartree–Fock orbitals. The frontier levels are that calculation's too, where the lowest empty one is often a diffuse state, and the dipole is about the centre of mass.", "tests": "Of 464 species that were searched again with twice the starts, 13 came out over 14 kJ/mol lower with outer waters, which is 2.5 powers of ten in a constant, and 13 as much higher. The largest fall was 25 kJ/mol. Of 925 searches of outer waters on ions that had several, 1 ended over 25 kJ/mol above their middle one, or the lower of two. Such a stray is left out, but wouldn't be noticed in a complex with a ligand, which nearly always has only one. In 189 reactions with no outer waters, ωB97M-V/def2-QZVPPD was 2.9 kJ/mol from the main method on average (4.2% of their free energies' mean size). In 189 reactions with no outer waters, ωB97M-V by Psi4 was 0.9 kJ/mol from the main method on average (1.3% of their free energies' mean size).", "runs": "The runs below include those on rival forms, whose warnings needn't apply to the forms that are used."}, "results": [{"model": "with 12 outer waters", "equation": "[Fe(H₂O)₆]³⁺ + CH₄N₂O ⇌ [Fe(CH₄N₂O)(H₂O)₅]³⁺ + H₂O", "known_error": "Against 553 binding constants that were measured, or follow from measured constants, ωB97M-V's values with 12 outer waters were 2.5 powers of ten off on average (50% of their mean size), with a mean error of +1.8. The other methods' average misses were: PBE0-D3(BJ) 3.3, r²SCAN-D4 2.9, CCSD(T) 2.5 (on 131). Between like-charged cases that differ only in the ion or the ligand, the 2741 changes were off by 67% of their measured mean size, and 92% of the 1754 of a power of ten or more had the right sign. Within one oxidation state, the 2708 changes were off by 67% of their measured mean size, and 92% of the 1736 of a power of ten or more had the right sign. The check of ωB97M-V, whose marks were 2 powers of ten, 50% and 85%, was missed. For the 270 with a ligand that we class, like this one, as binding by one donor, the mean error was +0.3, with a standard deviation of 1.9. For the 19 with this ion, the mean error was +2.4, with a standard deviation of 4.2. Too few have this case's charges or this ligand to give an error for those.", "scatter": "Independent searches of one solute's outer waters scatter by about 6 kJ/mol, which here is a standard deviation of about 1.3 in the value.", "log₁₀ K of binding": {"ωB97M-V": 3.2, "PBE0-D3(BJ)": 3.2, "r²SCAN-D4": 3.4}, "agreement": "The 3 methods agree in sign, and span 0.2, or 6% of ωB97M-V's value. They share the structures and the model of the water, whose errors aren't in that spread."}, {"model": "with no outer waters", "equation": "[Fe(H₂O)₆]³⁺ + CH₄N₂O ⇌ [Fe(CH₄N₂O)(H₂O)₅]³⁺ + H₂O", "known_error": "Against 553 binding constants that were measured, or follow from measured constants, ωB97M-V's values with no outer waters were 9.3 powers of ten off on average (185% of their mean size), with a mean error of +9.3. The other methods' average misses were: PBE0-D3(BJ) 10.0, r²SCAN-D4 10.1, LC-ωPBE-D3(BJ) 10.4, CCSD(T) 9.1 (on 188). Between like-charged cases that differ only in the ion or the ligand, the 2741 changes were off by 121% of their measured mean size, and 93% of the 1754 of a power of ten or more had the right sign. Within one oxidation state, the 2708 changes were off by 120% of their measured mean size, and 93% of the 1736 of a power of ten or more had the right sign. The check of ωB97M-V, whose marks were 2 powers of ten, 50% and 85%, was missed. For the 270 with a ligand that we class, like this one, as binding by one donor, the mean error was +6.9, with a standard deviation of 5.1. For the 19 with this ion, the mean error was +18.2, with a standard deviation of 9.7. Too few have this case's charges or this ligand to give an error for those.", "log₁₀ K of binding": {"ωB97M-V": 4.4, "PBE0-D3(BJ)": 4.9, "r²SCAN-D4": 5.5, "LC-ωPBE-D3(BJ)": 4.6}, "agreement": "The 4 methods agree in sign, and span 1.1, or 25% of ωB97M-V's value. They share the structures and the model of the water, whose errors aren't in that spread.", "in_another_continuum": {"ωB97M-V in C-PCM": 7.7}}], "free_energy's_parts_kJ_per_mol": {"ωB97M-V energy in a vacuum": -243.0, "ωB97M-V SMD solvation": 198.6, "B3LYP-D4 nuclear motion, with spin and symmetry": 19.4, "total with no outer waters": -25.0, "ωB97M-V change to the model with outer waters": 6.9, "total with 12 outer waters": -18.0}, "second_search": {"about": "The species were searched again, with twice the starts and other random numbers, and their outer waters once more. The record's other values are the first search's.", "equation": "[Fe(H₂O)₆]³⁺ + CH₄N₂O ⇌ [Fe(CH₄N₂O)(H₂O)₅]³⁺ + H₂O", "ωB97M-V's log₁₀ K of binding": {"with 12 outer waters": 3.0, "with no outer waters": 4.6}, "ωB97M-V_free_energy_above_the_first_search's_form_with_no_outer_waters_kJ_per_mol": {"[Fe(H₂O)₆]³⁺": -0.8, "CH₄N₂O": 0.1, "[Fe(CH₄N₂O)(H₂O)₅]³⁺": -1.9}}, "species": [{"species": "[Fe(H₂O)₆]³⁺", "spin": "sextet", "spins_tried": ["sextet"], "ωB97M-V_⟨S²⟩": 8.754, "coordination_number": 6, "shape": "octahedral", "bonds_to_the_centre": [{"donor": "H₂O", "B3LYP-D4_lengths_Å": [2.031, 2.032, 2.033, 2.034, 2.035, 2.036], "ωB97M-V_bond_orders": [0.27, 0.26, 0.27, 0.27, 0.27, 0.27]}], "ωB97M-V_charges_e": {"Fe": 2.03, "H₂O, on average": 0.16}, "ωB97M-V_spin_on_the_centre": 4.42, "most_positive_proton": {"on": "O", "ωB97M-V_charge_e": 0.46, "B3LYP-D4_bond_length_Å": 0.974}, "ωB97M-V_levels_eV": {"highest filled": -12.939, "lowest empty": -2.692}, "ωB97M-V_dipole_D": 3.85, "ωB97M-V_SMD_solvation_energy_kJ_per_mol": -1959.8, "B3LYP-D4_zero_point_energy_kJ_per_mol": 389.2, "symmetry_number": 24, "searched": {"relaxations by the learned potential": 264, "constitutions ranked by DFT": 7, "forms that DFT began to relax": 4}, "its_clusters_with_outer_waters": [{"hydrogen_bonds_given_to_the_outer_waters": 12, "hydrogen_bonds_taken_from_them": 2, "ωB97M-V_charge_on_them_e": 1.03, "B3LYP-D4_bonds_to_the_centre_Å": {"H₂O": [2.023, 2.024, 2.038, 2.044, 2.055, 2.057]}, "ωB97M-V_chemical_potential_less_that_with_no_outer_waters_kJ_per_mol": -102.1}, {"hydrogen_bonds_given_to_the_outer_waters": 12, "hydrogen_bonds_taken_from_them": 1, "ωB97M-V_charge_on_them_e": 1.04, "B3LYP-D4_bonds_to_the_centre_Å": {"H₂O": [2.01, 2.022, 2.025, 2.03, 2.066, 2.083]}, "ωB97M-V_chemical_potential_less_that_with_no_outer_waters_kJ_per_mol": -101.3}, {"hydrogen_bonds_given_to_the_outer_waters": 12, "hydrogen_bonds_taken_from_them": 1, "ωB97M-V_charge_on_them_e": 1.06, "B3LYP-D4_bonds_to_the_centre_Å": {"H₂O": [2.021, 2.022, 2.025, 2.046, 2.066, 2.074]}, "ωB97M-V_chemical_potential_less_that_with_no_outer_waters_kJ_per_mol": -102.6}]}, {"species": "CH₄N₂O", "spin": "singlet", "most_positive_proton": {"on": "N", "ωB97M-V_charge_e": 0.345, "B3LYP-D4_bond_length_Å": 1.014}, "ωB97M-V_most_negative_donor's_charge_e": -0.74, "ωB97M-V_levels_eV": {"highest filled": -10.119, "lowest empty": 1.067}, "ωB97M-V_dipole_D": 6.55, "ωB97M-V_SMD_solvation_energy_kJ_per_mol": -63.9, "B3LYP-D4_zero_point_energy_kJ_per_mol": 162.2, "symmetry_number": 2, "searched": {"relaxations by the learned potential": 132, "constitutions ranked by DFT": 1, "forms that DFT began to relax": 2}, "its_clusters_with_outer_waters": [{"hydrogen_bonds_given_to_the_outer_waters": 4, "hydrogen_bonds_taken_from_them": 3, "ωB97M-V_charge_on_them_e": -0.08, "ωB97M-V_chemical_potential_less_that_with_no_outer_waters_kJ_per_mol": 9.9}, {"hydrogen_bonds_given_to_the_outer_waters": 2, "hydrogen_bonds_taken_from_them": 3, "ωB97M-V_charge_on_them_e": -0.14, "ωB97M-V_chemical_potential_less_that_with_no_outer_waters_kJ_per_mol": 6.2}, {"hydrogen_bonds_given_to_the_outer_waters": 1, "hydrogen_bonds_taken_from_them": 3, "ωB97M-V_charge_on_them_e": -0.14, "ωB97M-V_chemical_potential_less_that_with_no_outer_waters_kJ_per_mol": 19.6}]}, {"species": "[Fe(CH₄N₂O)(H₂O)₅]³⁺", "spin": "sextet", "spins_tried": ["sextet"], "ωB97M-V_⟨S²⟩": 8.755, "coordination_number": 6, "shape": "octahedral", "opposite_each_other": ["H₂O and H₂O", "H₂O and H₂O", "H₂O and carbonyl O of CH₄N₂O"], "bonds_to_the_centre": [{"donor": "carbonyl O of CH₄N₂O", "B3LYP-D4_lengths_Å": [1.898], "ωB97M-V_bond_orders": [0.44]}, {"donor": "H₂O", "B3LYP-D4_lengths_Å": [2.046, 2.049, 2.061, 2.077, 2.091], "ωB97M-V_bond_orders": [0.25, 0.25, 0.25, 0.23, 0.23]}], "ωB97M-V_charges_e": {"Fe": 1.99, "CH₄N₂O": 0.26, "H₂O, on average": 0.15}, "ωB97M-V_spin_on_the_centre": 4.38, "most_positive_proton": {"on": "O", "ωB97M-V_charge_e": 0.457, "B3LYP-D4_bond_length_Å": 0.973}, "ωB97M-V_levels_eV": {"highest filled": -10.773, "lowest empty": -2.42}, "ωB97M-V_dipole_D": 7.67, "ωB97M-V_SMD_solvation_energy_kJ_per_mol": -1794.3, "B3LYP-D4_zero_point_energy_kJ_per_mol": 497.0, "symmetry_number": 4, "searched": {"relaxations by the learned potential": 528, "constitutions ranked by DFT": 56, "forms that DFT began to relax": 16}, "B3LYP-D4_harmonic_wavenumbers_cm⁻¹": "10i 36 93 101 116 124 132 154 157 165 170 183 187 192 204 223 231 278 303 328 339 352 359 378 400 401 420 427 466 466 493 545 605 645 652 659 661 667 672 762 1054 1073 1131 1511 1523 1564 1568 1571 1576 1584 1606 1643 3508 3554 3648 3681 3710 3712 3714 3716 3722 3786 3788 3797 3797 3801", "B3LYP-D4_atoms_Å": "Fe 0.000 0.000 0.000; N 0.008 -1.148 3.312; C -0.118 0.146 3.032; N -0.266 1.052 3.997; O -0.101 0.561 1.810; H 0.122 -1.809 2.545; H -0.004 -1.485 4.271; H -0.286 0.787 4.979; H -0.361 2.032 3.746; O 2.037 0.193 -0.027; O 0.110 -0.657 -1.968; O -2.031 -0.263 -0.066; O 0.226 -2.022 0.481; O -0.188 1.909 -0.756; H -2.583 0.240 0.558; H 2.495 0.281 -0.881; H -0.484 -2.622 0.189; H 0.542 2.241 -1.309; H -0.263 -0.088 -2.663; H 1.068 -2.439 0.223; H -0.154 -1.570 -2.174; H -1.015 2.124 -1.222; H 2.461 0.806 0.598; H -2.489 -0.266 -0.925", "its_clusters_with_outer_waters": [{"hydrogen_bonds_given_to_the_outer_waters": 10, "hydrogen_bonds_taken_from_them": 1, "ωB97M-V_charge_on_them_e": 0.88, "B3LYP-D4_bonds_to_the_centre_Å": {"carbonyl O of CH₄N₂O": [1.97], "H₂O": [2.02, 2.024, 2.034, 2.072, 2.079]}, "ωB97M-V_chemical_potential_less_that_with_no_outer_waters_kJ_per_mol": -92.2}], "the_first_cluster's_B3LYP-D4_atoms_Å": "Fe 0.000 0.000 0.000; N 0.505 -1.003 3.294; C 0.298 0.290 3.028; N 0.192 1.176 4.026; O 0.208 0.712 1.825; H 0.551 -1.655 2.510; H 0.556 -1.347 4.248; H 0.269 0.897 4.999; H 0.032 2.153 3.800; O 1.986 0.244 -0.274; O -0.190 -0.691 -1.893; O -1.981 -0.228 0.398; O 0.260 -1.983 0.569; O -0.357 1.906 -0.730; H -2.400 0.459 1.005; H 2.439 -0.305 -0.985; H -0.596 -2.502 0.547; H 0.375 2.225 -1.342; H -0.282 -0.102 -2.690; H 0.883 -2.498 -0.011; H -0.517 -1.609 -2.102; H -1.192 1.955 -1.277; H 2.569 0.246 0.537; H -2.588 -0.379 -0.372; O -3.010 1.609 1.970; H -2.394 2.375 1.839; H -2.906 1.355 2.900; O 3.569 0.235 1.867; H 3.622 1.114 2.277; H 3.217 -0.339 2.566; O -1.180 3.555 1.402; H -1.548 4.373 1.034; H -0.797 3.076 0.635; O 1.611 -3.414 -1.281; H 1.969 -4.296 -1.100; H 0.774 -3.549 -1.780; O -0.426 1.041 -3.911; H -1.259 1.457 -3.587; H -0.591 0.758 -4.823; O -1.849 -5.880 1.441; H -2.580 -6.471 1.200; H -1.861 -5.861 2.412; O -2.487 1.909 -2.355; H -3.008 1.089 -2.191; H -3.122 2.639 -2.408; O -0.960 -3.211 -2.233; H -1.490 -3.534 -2.977; H -1.474 -3.393 -1.408; O -1.958 -3.431 0.286; H -1.972 -4.318 0.730; H -2.785 -2.986 0.528; O -3.534 -0.575 -1.776; H -3.191 -1.280 -2.349; H -4.477 -0.771 -1.658; O 1.408 2.619 -2.571; H 2.256 2.166 -2.439; H 0.929 2.079 -3.240; O 3.152 -1.292 -2.062; H 2.957 -1.037 -2.977; H 2.643 -2.124 -1.906"}], "run_times": ["a search by a learned potential (OrbMol-v2, with a cheap continuum), with single points by B3LYP-D4 in C-PCM water in PySCF, 3 runs (3 to 22 atoms): 18 to 140 s each on 8 vCPUs (AMD EPYC, Intel Xeon).", "relaxation of the likeliest forms by B3LYP-D4 in C-PCM water, in PySCF, 3 runs (22 to 24 atoms): 554 to 1,225 s each on 8 vCPUs (AMD EPYC, Intel Xeon).", "a search by a learned potential (OrbMol-v2, with a cheap continuum), with single points and forces by B3LYP-D4 in C-PCM water in PySCF, 3 runs (22 to 27 atoms): 166 to 1,236 s each on 8 vCPUs (AMD EPYC).", "relaxation of the likeliest forms by B3LYP-D4 in C-PCM water, in PySCF, 3 runs (3 to 8 atoms): 17 to 35 s each on 4 vCPUs (AMD EPYC).", "vibrations by B3LYP-D4 in C-PCM water, in PySCF, 3 runs (3 to 8 atoms): 5 to 46 s each on 4 vCPUs (AMD EPYC, Intel Xeon).", "def2-TZVPD single points in PySCF, in four functionals in SMD water, and in ωB97M-V also in C-PCM and a vacuum, 18 runs (3 to 27 atoms): 11 to 1,408 s each on 4 vCPUs (AMD EPYC, Intel Xeon).", "vibrations by B3LYP-D4 in C-PCM water, in PySCF, 4 runs (19 to 24 atoms): 285 to 989 s each on 16 vCPUs (AMD EPYC).", "a search of outer waters by a learned potential (OrbMol-v2, with a cheap continuum), 10 runs (44 to 60 atoms): 608 to 1,236 s each on 32 vCPUs (AMD EPYC, Intel Xeon).", "relaxation with outer waters by B3LYP-D4 in C-PCM water, in PySCF, 8 runs (44 to 55 atoms): 217 to 1,444 s each on 16 vCPUs (AMD EPYC, Intel Xeon).", "vibrations with outer waters by B3LYP-D4 in C-PCM water, in PySCF, 24 runs (44 to 60 atoms): 1,134 to 2,997 s each on 32 vCPUs (AMD EPYC, Intel Xeon).", "def2-TZVPD single points in PySCF, in three functionals in SMD water, 4 runs (55 atoms): 1,292 to 2,578 s each on 16 vCPUs (AMD EPYC, Intel Xeon).", "def2-TZVPD single points in PySCF, in three functionals in SMD water, 4 runs (44 atoms): 898 to 1,211 s each on 8 vCPUs (AMD EPYC, Intel Xeon).", "relaxation of the likeliest forms by B3LYP-D4 in C-PCM water, in PySCF, 3 runs (27 atoms): 730 to 1,485 s each on 16 vCPUs (AMD EPYC, Intel Xeon).", "a search by a learned potential (OrbMol-v2, with a cheap continuum and a closed-shell stand-in for the centre), with single points and forces by B3LYP-D4 in C-PCM water in PySCF (27 atoms): 766 s on 8 vCPUs (Intel Xeon).", "relaxation with outer waters by B3LYP-D4 in C-PCM water, in PySCF, 2 runs (60 atoms): 1,612 to 2,332 s each on 32 vCPUs (AMD EPYC, Intel Xeon).", "def2-TZVPD single points in PySCF, in three functionals in SMD water, 2 runs (60 atoms): 1,394 to 1,420 s each on 32 vCPUs (AMD EPYC).", "a search by a learned potential (OrbMol-v2, with a cheap continuum), with single points and forces by B3LYP-D4 in C-PCM water in PySCF, 5 runs (8 to 27 atoms): 54 to 748 s each on 16 vCPUs (AMD EPYC, Intel Xeon).", "a search by a learned potential (OrbMol-v2, with a cheap continuum and a closed-shell stand-in for the centre), with single points and forces by B3LYP-D4 in C-PCM water in PySCF (27 atoms): 800 s on 16 vCPUs (AMD EPYC)."]}